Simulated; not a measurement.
{"formula": "LiTl3F4", "space_group": "Pmn2_1", "property": "relaxed structure and formation energy", "method": {"name": "r²SCAN", "program": "our DFT code", "known_error": "On oxides and halides in our tests, it missed measured formation enthalpies by 0.07 eV per atom and volumes by 1% on average. Its competing phases and elements may have used any of our builds. Put on one zero, their energies agreed within 0.13 meV per atom in nine of ten, but about one magnetic run in fifty ended in another state."}, "notes": ["A learned potential took the relaxation's first steps, and DFT finished it. No distortion of lower symmetry was looked for, except any that an order of spins or orbitals brings, so the crystal may be unstable against one.", "The values with spin–orbit coupling rest on a further run, with no atom moved. All the others leave it out. In our tests on six compounds, our DFT code and VASP differed by 0.01 eV per atom on average in the coupling's effect on the formation energy.", "The hull is built from a list of measured and predicted phases of these elements, in the same method. Most of those were relaxed by a learned potential and then loosely by DFT, which in a few left the potential's cell as it was.", "Without spin–orbit coupling, which lowers free atoms of Tl, Pb, Bi and Po, the cohesive energy is too high.", "A label such as Tl1 counts that element's sites, in the structure's order.", "The formation energy is relative to bcc Li, hcp Tl and F₂ molecules.", "Our list of phases has no other structure of this formula, so none was compared.", "Without spin–orbit coupling, the gap in r²SCAN of a halide of Tl or Pb is typically about 10% too narrow.", "With spin–orbit coupling a gap in r²SCAN is usually too narrow, so it needn't be nearer the real one than the gap without."], "structure": {"cell": {"a": 8.204, "b": 5.937, "c": 6.355}, "sites": [["Li", "2a", 0, 0.244, 0], ["Tl", "2a", 0, 0.7309, 0.4693], ["Tl", "4b", 0.233, 0.7639, 0.9771], ["F", "2a", 0, 0.5148, 0.1437], ["F", "2a", 0, 0.9818, 0.162], ["F", "4b", 0.1939, 0.2165, 0.8511]], "relaxed_in": "r²SCAN", "before_relaxation": {"source": "a calculated one from the Alexandria database", "space_group": "Pmn2_1", "cell": {"a": 8.447, "b": 6.162, "c": 6.487}, "sites": [["Li", "2a", 0, 0.2431, 0], ["Tl", "2a", 0, 0.7209, 0.4615], ["Tl", "4b", 0.2299, 0.7745, 0.9809], ["F", "2a", 0, 0.5149, 0.1367], ["F", "2a", 0, 0.9863, 0.1693], ["F", "4b", 0.1937, 0.2059, 0.852]]}}, "values": {"formation_energy_eV_per_atom": -2.158, "energy_above_hull_meV_per_atom": 46, "cohesive_energy_eV_per_atom": 3.58, "band_gap_eV": 3.2, "gap_is_direct": false, "least_direct_gap_eV": 3.34, "density_g_per_cm3": 7.47, "volume_Å3_per_atom": 19.35, "magnetic_order": "none", "formation_energy_with_spin_orbit_eV_per_atom": -2.094, "band_gap_with_spin_orbit_eV": 3.03, "least_direct_gap_with_spin_orbit_eV": 3.17, "dimensions_of_bonding": 3, "is_polar": true, "nearest_neighbours_Å": {"Li–F": 1.85, "Tl–F": 2.43}, "neighbours": {"Li": "4 F (1 at 1.85, 2 at 1.86 and 1 at 1.87 Å) [LiF₄ tetrahedron, angles 102 to 118°]", "Tl1": "4 F (1 at 2.43, 1 at 2.46 and 2 at 2.64 Å) [TlF₄, all to one side, with angles of 69, 73, 80 and 144°]", "Tl2": "4 F at 2.45 to 2.82 Å [TlF₄, all to one side, with angles of 64 to 124°; 2 more F at 3.33 to 3.36 Å]", "F1": "1 Li at 1.85 Å and 3 Tl (1 at 2.43 and 2 at 2.64 Å)", "F2": "1 Li at 1.87 Å and 3 Tl (1 at 2.46 and 2 at 2.59 Å)", "F3": "1 Li at 1.86 Å and 3 Tl (1 at 2.45, 1 at 2.64 and 1 at 2.82 Å)"}, "shortest_distances_of_other_pairs_Å": {"Li–Tl": 3.44, "Tl–Tl": 3.66}, "lowest_mixture_of_other_formulas": [{"formula": "TlF", "space_group": "Pbcm", "share_of_atoms": 0.75, "formation_energy_eV_per_atom": -1.882, "structure_is_from": "the Materials Project"}, {"formula": "LiF", "space_group": "Fm-3m", "share_of_atoms": 0.25, "formation_energy_eV_per_atom": -3.171, "structure_is_from": "the Materials Project"}], "energy_above_that_mixture_meV_per_atom": 46}, "notes_on_the_results": {"notes": ["Through its 4 F, Li shares edges with 2 Tl, and corners with 8 Tl. Through its 4 F, Tl1 shares faces with 2 Tl, and corners with 4 Li and 2 Tl (Tl–F–Tl 86°). Through its 4 F, Tl2 shares a face with 1 Tl, edges with 1 Li and 1 Tl, and corners with 2 Li and 3 Tl (Tl–F–Tl 86 to 107°).", "The relaxed crystal is itself among the listed phases, one from Alexandria.", "No moments survive from a start with parallel spins.", "The band gap is indirect, from Γ to a point near k = (0, 0.32, 0.18). The least direct gap lies at a point near k = (0, 0.28, 0). Here k is in the reciprocal axes of the conventional cell."]}, "run_times": {"relaxation_and_ground_state": ["The learned potential PET-MAD, first guess at the structure, which DFT may not use (16 atoms): 9 s on 4 vCPUs (AMD EPYC).", "Our DFT code, r²SCAN single point, 2 runs (16 atoms): 13 s (24 k-points) and 31 s (36 k-points, spin-polarised) on 4 vCPUs (Intel Xeon).", "Our DFT code, r²SCAN relaxation (16 atoms, 36 k-points, 8 steps): 43 s on 4 vCPUs (Intel Xeon).", "Our DFT code, r²SCAN relaxation (16 atoms, 144 k-points, 2 steps): 18 s on 16 vCPUs (Intel Xeon).", "Our DFT code, r²SCAN single point with band energies (16 atoms, 36 k-points, bands at 73 k-points): 18 s on 16 vCPUs (Intel Xeon).", "Our DFT code, r²SCAN single point with band energies (16 atoms, 36 k-points, bands at 21 k-points): 29 s on 4 vCPUs (Intel Xeon).", "Our DFT code, r²SCAN+SOC single point with band energies, 2 runs (16 atoms, 24 k-points): 24 s (bands at 15 k-points) and 35 s (with a search for the band edges over many further k-points) on 16 vCPUs (Intel Xeon).", "Together these used 34 vCPU-minutes."]}}